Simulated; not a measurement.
{"film": "amorphous InGaZnO₄ of low density (5.53 g/cm³)", "defect": "one added H", "method": "Plane-wave PAW DFT in VASP 6.6.1, with the potentials In_d, Ga_d_GW, Zn, O and H, at 450 eV, in a periodic amorphous cell of about 72 metal atoms, made self-consistent at the one k-point (¼, ¼, ¼). Each run begins with a rough one in PBEsol, which in a charged cell gives a BRMIX warning, as it starts from neutral atoms. Every run is a single point at a structure that r²SCAN relaxed in our DFT code, in a cell that a learned potential had quenched. A defect's structure is a minimum from a search about one site. It needn't be the lowest there, nor its charge the stable one. The cell has one defect for about 100 O, and a uniform background cancels any charge. Its O are matched to the perfect film's by the least movement, which also names any vacant site, and a distance from the defect is from the nearest of that site and its H. r²SCAN and LAK are meta-GGAs, and HSE06 is a screened hybrid. A shift is a core electron's binding energy, as XPS sees it, less its element's mean in the perfect cell. An initial-state shift has no hole, and is that of the depth of r²SCAN's 1s level, for the metals too. A shift with the hole comes from the cost in total energy of taking an electron from one atom's O 1s, In 3d, Ga 2p or Zn 2p shell and out of the cell, while the valence electrons relax, without spin, and the atoms and the other core electrons are held. That cost less the 1s level's depth is set against its mean over eight O, or two atoms of that metal, drawn at random from the perfect cell, and the difference is added to the initial-state shift. A defect's cell is aligned with the perfect one on the levels of the half of the atoms that lie furthest from the defect. The atoms described are any hydroxyl's O, the nearest metal to any H on metal and, where electrons are trapped, the nearby metal or pair of metals whose spheres gain most s electrons in r²SCAN. Beside an H, those must also match the metals that hold the electrons in our DFT code. If that leaves no O or no metal, the most changed one is added, which is that within 4 Å whose 1s level the defect moves most, up or down. In, Ga and Zn count as bonded to O within 2.65, 2.35 and 2.5 Å, and to H within 2.45, 2.2 and 2.25, and H to O within 1.3.", "film's_making": "The film is modelled by 8 cubic, periodic and stoichiometric cells of 168 atoms, with no surface and no hydrogen of their own. A learned potential cooled each from a melt, at 10 K/ps from 1,900 to 700 K, in a swollen box that it then released, which left it less dense, with wider voids. r²SCAN relaxed the cells to zero pressure, though a cube keeps a shear stress of about 1 GPa, and aged them: it put a vacancy (neutral, and +2) or a proton at each O, or a hydride beside each metal atom, relaxed, undid that and relaxed again, and kept any form that was over 0.04 eV lower with no O–O or metal–metal bond. A wider search can still find lower ones. A sputtered or ALD film isn't made so, and its structure may differ.", "known_errors": "An initial-state shift can have the wrong sign beside a defect: in our first 450 or so defects, r²SCAN's hole added 0.4 to 1.0 eV at a hydroxyl, and took 0.3 to 1.0 eV from a metal with trapped electrons, 0.2 ± 0.1 from a hydride's metal and 0.1 ± 0.2 from an O beside a vacancy. Beside a charged defect that was alone, with no free carriers, the shifts would be roughly 0.2 eV higher for each positive charge and lower for each negative one, which can be 100% of them, and that isn't added. The few drawn atoms leave the zero of the shifts with a hole unsure by about 0.04 eV, or 8% of a shift of 0.5 eV. In five defects' cells, a cutoff of 600 eV or four k-points moved r²SCAN's shifts by at most 0.01 eV, or 2% of their mean size. Between gases, such shifts were within about 5% of those of PySCF with all electrons, though each metal had only two or three gases. No larger cell was tried, and no second code has repeated a film.", "lab_check": "Against hydroxyls' measured O 1s shifts in eight crystalline hydroxides and oxyhydroxides, r²SCAN's were 14% (0.16 eV) off on average, mostly too small, which passes our bar of 25%. LAK's and HSE06's were 12% off. In amorphous InGaZnO₄, ZnGa₂O₄ and ZnAl₂O₄, seven separations of O 1s from a metal's line, less the same in that metal's own oxide, were 92% (0.23 eV) off in r²SCAN, which misses that bar, though the sources themselves scatter by 0.1 to 0.3 eV. The shifts of metal–metal bonds in GaSe and InSe had the right sign and were 33% too small, but are too few for a test. No shift at a vacancy or a hydride was checked.", "series": "XPS shifts: added H atoms in amorphous InGaZnO₄ of low density (5.53 g/cm³)", "cell": {"name": "cell 4, site 141", "atoms_with_no_defect": "In24 Ga24 Zn24 O96", "side_Å": 13.16, "film's_density_g/cm³": 5.53}, "charge": "+1", "hydrogen_is": "a hydroxyl", "atoms_within_4_Å_of_the_defect_or_described_below,_by_their_numbers_in_this_cell,_xyz_in_Å": "H 168: 0.00 0.00 0.00; O 142: -0.21 -0.92 -0.30; O 89: 0.17 1.61 -0.12; Zn 64: 0.70 1.26 -2.07; O 160: -0.70 -0.34 2.41; In 13: -0.64 -2.19 1.31; In 2: -1.80 -0.86 -1.74; In 11: -1.71 2.03 0.70; Ga 26: 1.68 2.18 0.82; O 143: 2.02 -0.22 -2.10; O 131: -2.83 0.75 -0.73; In 4: 1.69 -2.27 -1.27; O 106: 2.79 -1.49 0.35; O 146: -0.71 0.36 -3.18; O 141: 2.21 1.24 2.31; O 79: -0.04 -2.25 -2.58; Zn 55: 3.54 0.08 -0.69; In 7: 1.08 -0.14 3.46; O 74: 0.08 -3.63 -0.18; O 118: 3.05 1.98 -0.42; O 149: -2.79 -2.16 1.71; O 156: -3.24 1.17 1.89; Zn 51: -2.75 -0.41 2.78", "atoms": [{"line": "O 1s of atom 142", "is": "a hydroxyl's O", "neighbours_(and_how_many_O_each_metal_has)": "In at 2.09 Å (5 O), In at 2.14 Å (6 O), In at 2.52 Å (7 O); H at 0.996 Å", "from_the_defect_Å": 1.0, "in_the_perfect_film": "In at 2.03 Å (6 O), In at 2.04 Å (5 O), In at 2.19 Å (5 O)", "moved_from_there_Å": 0.45, "initial-state_shift_in_r²SCAN_eV": 0.56, "of_which_the_change_from_the_perfect_film_eV": 1.21, "shift_with_the_hole_eV": {"r²SCAN": 0.99, "LAK": 1.11, "HSE06": 1.0}}, {"line": "In 3d of atom 11", "is": "the most changed metal within 4 Å", "neighbours": "O at 2.09, 2.12, 2.12, 2.21 and 2.51 Å; nearest metal Ga at 3.13 Å", "from_the_defect_Å": 2.74, "in_the_perfect_film": "O at 2.06, 2.15, 2.19, 2.21 and 2.22 Å; nearest metal In at 3.27 Å", "moved_from_there_Å": 1.03, "initial-state_shift_in_r²SCAN_eV": 0.82, "of_which_the_change_from_the_perfect_film_eV": 0.65, "shift_with_the_hole_eV": {"r²SCAN": 0.7, "LAK": 0.71, "HSE06": 0.77}}], "other_atoms_within_4_Å": {"columns": "the atom (and its neighbours), its distance from the defect in Å, its initial-state shift in r²SCAN, and the change in that from the perfect film, in eV", "rows": ["O 89 (InGaZn) 1.62 0.42 0.68", "Zn 64 (4 O) 2.52 0.05 0.30", "O 160 (In2Zn, was In3) 2.53 -0.48 0.02", "In 13 (5 O) 2.63 0.17 0.13", "In 2 (6 O) 2.64 0.44 0.42", "Ga 26 (4 O) 2.87 -0.19 0.27", "O 143 (InGaZn2) 2.92 0.09 0.02", "O 131 (In4) 3.01 0.17 0.32", "In 4 (7 O, was 6 O) 3.11 0.23 0.04", "O 106 (InGaZn) 3.19 -0.22 -0.04", "O 146 (In3Zn) 3.28 0.25 0.07", "O 141 (InGaZn) 3.42 -0.18 0.12", "O 79 (In4) 3.43 -0.03 0.04", "Zn 55 (4 O) 3.61 0.02 0.04", "In 7 (5 O) 3.63 -0.05 0.05", "O 74 (In3Zn) 3.63 0.06 0.02", "O 118 (Ga2Zn) 3.66 0.32 0.18", "O 149 (In2GaZn) 3.92 0.51 0.01", "O 156 (In2Zn2) 3.93 0.39 0.06", "Zn 51 (5 O, was 4 O) 3.93 0.06 -0.09"]}, "initial-state_shifts_in_r²SCAN_of_the_cell's_95_O_other_than_a_hydroxyl's": {"mean_change_from_the_perfect_film_of_the_12_within_4_Å_eV": 0.13, "greatest_eV": {"here": 0.92, "at_the_same_sites_in_the_perfect_film": 0.95}, "number_over_+0.8_eV": {"here": 2, "at_the_same_sites_in_the_perfect_film": 4}}, "rough_addition_to_the_shifts_beside_the_defect_if_it_were_alone,_with_no_background_or_free_carriers,_as_a_point_charge_in_the_film's_calculated_static_permittivity_eV": 0.23, "mean_seconds_for_one_hole_on_16_vCPUs,_with_the_last_two_starting_from_r²SCAN's_orbitals": {"the start in PBEsol": 265, "r²SCAN": 443, "LAK": 550, "HSE06": 2521}, "run_times": ["r²SCAN ground state, with core levels and field gradients, in VASP, 2 runs (168 to 169 atoms): 605 to 679 s each on 16 vCPUs (AMD EPYC).", "single points with a core hole in r²SCAN, then LAK, then HSE06, in VASP, 2 runs (169 atoms): 2,839 to 4,722 s each on 16 vCPUs (AMD EPYC, Intel Xeon).", "LAK ground state, with core levels and field gradients, in VASP (169 atoms): 966 s on 16 vCPUs (AMD EPYC).", "HSE06 ground state, with core levels and field gradients, in VASP (169 atoms): 2,984 s on 16 vCPUs (AMD EPYC)."]}